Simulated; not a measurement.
{"formula": "Sc6CO5", "space_group": "C2/m", "property": "band gap", "method": {"name": "HSE06, without phonons or spin–orbit coupling", "program": "dft", "known_error": "In our tests HSE06 closed several narrow gaps, of up to 0.3 eV, and an optical one of 0.75 eV. A zero can also be false where the real crystal has a lower symmetry."}, "notes": ["The calculation keeps the crystal's symmetry, so it could miss a gap that needs orbitals or charges to order, or atoms to pair."], "structure": {"cell": {"a": 5.485, "b": 9.511, "c": 5.499, "beta": 109.37}, "sites": [["Sc", "4i", 0.245, 0, 0.7565], ["Sc", "8j", 0.2441, 0.1628, 0.2439], ["C", "2a", 0, 0, 0], ["O", "2d", 0, 0.5, 0.5], ["O", "4g", 0, 0.3331, 0], ["O", "4h", 0, 0.1672, 0.5]], "relaxed_in": "r²SCAN", "starting_structure": "a calculated one from the Alexandria database"}, "values": {"band_gap_eV": 0.0}, "ground_state": {"method": "r²SCAN", "program": "dft", "energy_above_hull_meV_per_atom": 14, "band_gap_eV": 0.0, "magnetic_order": "none"}, "run_times": {"this_property": ["HSE06 single point with band energies (12 atoms, 5×5×5 k-mesh, bands at 11 k-points): 30 s on 16 vCPUs (AMD EPYC)."]}}